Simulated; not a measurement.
{"formula": "YNb3S6", "space_group": "P6_3/mcm", "property": "surface energy and band edges", "of": {"face": "(0 0 0 1)", "termination": "half a plane of Y, with 3 S at 1.87 Å beneath it as cut"}, "method": {"name": "r²SCAN on a slab, with HSE06 for the band edges that are marked so", "program": "dft", "known_error": "In our tests on ten faces, ionisation energies were on average 0.4 eV off in HSE06 and 0.8 in r²SCAN, and up to 1.1 and 1.7 too low (MgO), and seven faces' affinities 0.3 and 0.4 eV off on average, and up to 0.9 and 1.2; the surface energy is untested."}, "notes": ["The band edges are the crystal's own, and leave out the face's states in the gap.", "The cut leaves half of one plane on each side, and a face that ends in a whole plane can have very different values.", "The cut breaks 10.2 Y–S (2.71 Å) bonds per nm², for the two new faces together.", "The slab is bare and stoichiometric. A learned potential (PET-OMat) chose its cut and starting positions, from which r²SCAN relaxed it, with its middle held. A reconstruction may have been missed."], "values": {"surface_energy_J_per_m2": 1.09, "ionisation_energy_eV": 2.29, "electron_affinity_eV": 1.77, "ionisation_energy_hse06_eV": 2.31, "electron_affinity_hse06_eV": 1.46, "empty_surface_states_below_conduction_bottom_eV": 0.53, "tensile_surface_stress_averaged_over_directions_N_per_m": -0.1, "outer_atoms_move_out_from_slab_middle_A": {"Y": -0.33}}, "structure": {"cell": {"a": 5.821, "c": 13.78}, "sites": [["Y", "2b", 0, 0, 0], ["Nb", "2a", 0, 0, 0.25], ["Nb", "4c", "1/3", "2/3", 0.25], ["S", "12k", 0.3374, 0, 0.136]], "relaxed_in": "r²SCAN", "starting_structure": "a guess, made by putting other elements into another crystal's structure, and relaxing or resizing it with learned potentials", "slab": {"atoms": 80, "thickness_A": 27.6, "surface_cell": {"a": 5.82, "b": 10.08, "gamma": 90.0}}}, "ground_state": {"method": "r²SCAN", "program": "dft", "energy_above_hull_meV_per_atom": 0, "magnetic_order": "none"}, "notes_on_the_results": {"notes": ["The remaining notes are on the crystal's structure and ground state.", "At its size, the gap in r²SCAN is typically 20 to 40% too narrow, by our tests, and can be under half the real one."]}, "run_times": {"this_property": ["The learned potential PET-OMat, first guess at the structure, which DFT may not use (20 atoms): 16 s on 4 vCPUs (AMD EPYC).", "The learned potential PET-OMat, screening and relaxations of candidate slabs, 4 runs: from 61 s (at most 128 atoms, 1 face) to 7.2 min (at most 128 atoms, 13 faces) on 16 vCPUs, summing to 13 min.", "r²SCAN relaxation in a fixed cell, 10 runs (cell with vacuum): from 26 s (40 atoms, 12 k-points, 5 steps) to 6.2 min (120 atoms, 14 k-points, 9 steps) on 16 vCPUs, summing to 22 min.", "r²SCAN relaxation in a fixed cell (200 atoms, 14 k-points, cell with vacuum, 6 steps): 6.4 min on 32 vCPUs (AMD EPYC).", "r²SCAN single point, 18 runs: from 11 s (40 atoms, 45 k-points) to 8.4 min (200 atoms, 20 k-points, cell with vacuum) on 16 vCPUs, summing to 34 min.", "r²SCAN single point, 2 runs (20 atoms): 31 s (105 k-points) and 33 s (80 k-points) on 4 vCPUs (AMD EPYC).", "r²SCAN single point with band energies, 2 runs (80 atoms, bands at 18 k-points, cell with vacuum): 68 s (15 k-points) and 1.7 min (60 k-points) on 16 vCPUs (AMD EPYC).", "r²SCAN single point with band energies, 2 runs (20 atoms, bands at 1 k-point): 13 s (50 k-points) and 14 s (75 k-points) on 4 vCPUs (AMD EPYC).", "HSE06 single point with band energies (20 atoms, 50 k-points, bands at 1 k-point): 29 s on 16 vCPUs (AMD EPYC).", "HSE06 single point (20 atoms, 50 k-points): 68 s on 16 vCPUs (AMD EPYC).", "HSE06 single point, 4 runs (cell with vacuum): from 99 s (40 atoms, 8 k-points) to 13 min (120 atoms, 4 k-points) on 16 vCPUs (AMD EPYC), summing to 22 min.", "Together these used 29 vCPU-hours.", "These runs were for 4 cuts of its faces together."]}}